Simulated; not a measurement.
{"material": "amorphous SiO₂/largely crystalline HfO₂ with an oxide layer of 75% Tc and 25% Na", "family": "dipole layers between amorphous silica and largely crystalline hafnia", "design": {"dopant": "Na", "codopant": "Tc", "share": 75}, "added_cations_1e14_per_cm2": {"Na": 1.81, "Tc": 5.44}, "method": "Learned potentials made this structure. NEP89 quenched the two films, and PET-MAD relaxed them, and then, with every mass set to 25 u, melted the middle of the stack at 5000 K, held it at 3200 K for 4.5 ps, cooled it to 1400 K in 9 ps and then to 100 K, and relaxed it. r²SCAN at 500 eV (PAW, Γ point, dipole correction) then relaxed it for up to 12 steps, towards 0.12 eV/Å. Atoms tagged 0 stayed where the potentials put them, and those tagged 2 moved as one body. The undoped stacks' and crystalline oxides' values were calculated beforehand in the DFT code, with the same PAW files. A threshold shift is the vacuum step of a blank, which is the same stack with a layer of HfO₂, less this stack's. In trials with Tc alone, no chain of bonds joined the silica to the hafnia in 8 of 11 cells. The shift of such a cell is that of two separate faces with the oxide between them, and not of a bonded gate stack.", "check_against_measurements": "This method missed its check: for six elements, differences between mean shifts were 0.32 V off, where 0.25 was allowed and predicting no change gives 0.44. That supports a large change's direction, and not its size. The other quantities are unchecked. No measured shift was compared for Na. No measured shift was compared for Tc.", "limits": "There is no silicon channel, gate metal or fixed charge, and the layer was put at the interface by hand. The potentials have no explicit long-range electrostatics. PET-MAD's energies favour large dipoles more than r²SCAN's do, so it probably exaggerates differences between layers. The slab's free faces can set its gap. The melt's height is fixed by an assumed volume for each oxide, which the added thickness mostly repeats.", "note": "This is one small glass. Its step scatters from glass to glass by 0.6 to 1.2 V, depending on the layer, so only the mean of many is a prediction. A state's shares are as the DFT code divides it among the atoms, and another division would give other shares.", "zero_of_the_shifts": "The blank only adds HfO₂ to HfO₂, which should shift nothing, yet its vacuum step lies 0.26 ± 0.05 V from that of the stack with no layer, for an unknown cause. So the zero of these shifts is unsure by about that much, and those from the blank were mostly more negative than the measured ones.", "r2SCAN": {"vacuum_step_hafnia_less_silica_eV": -0.843, "slab_gap_eV": 0.89, "highest_filled_state_shares": {"O": 0.94, "Si": 0.05, "Hf": 0.0, "Tc": 0.0, "Na": 0.01}, "lowest_empty_state_shares": {"O": 0.46, "Si": 0.01, "Hf": 0.03, "Tc": 0.51, "Na": 0.0}, "threshold_shift_V": -0.832, "largest_force_left_eV_per_angstrom": 0.059, "dopants": {"Na": {"effective_coordination_number": 4.25, "oxygen_bond_angstrom": 2.426, "share_of_its_oxygens_on_Si": 0.38, "share_of_its_oxygens_on_Hf": 0.0}, "Tc": {"effective_coordination_number": 4.2, "oxygen_bond_angstrom": 1.744, "share_of_its_oxygens_on_Si": 0.11, "share_of_its_oxygens_on_Hf": 0.52}}, "Si_O_Si_bridges": 46, "oxygens_on_one_Si": 4, "O_O_bonds": 0}, "structure_from_the_learned_potentials": {"cell_angstrom": [10.5, 10.5, 32.0], "elements": "O O O Si O O O Si Si Si O O O O Si O O O O O O O O O O Si Si O O O Si Si O Si O O Si O O O Si Si Si O Si O O Si O O O O O O O O Si O Si O O Si Si O Si O Si Si O Si O O O Hf O O Hf O O Hf O O O Hf O O Hf Hf Hf O O Hf Hf O O O Hf Hf O O O O O O O Hf O Hf Hf Hf O O O O O O O Hf O O Hf O O Hf O Hf O O O Hf Hf O Hf O O O O O O O O Hf Hf O O O O O Tc Na O O Tc O Tc O O Tc O O O O O O O O O O Tc O Na Tc O O", "tags": "100111011010110110000010100110101110001000001010011100100010110000110111221221111112122221112211212222122111121212221111221121111111212112222121111111111111111111111111111111", "positions_angstrom": [[8.611, 10.048, 12.274], [8.244, 7.063, 5.48], [1.873, 1.411, 7.3], [3.44, 3.948, 12.293], [3.584, 5.568, 12.615], [2.582, 6.334, 10.413], [1.326, 9.439, 7.569], [6.883, 6.677, 11.024], [9.772, 2.557, 9.966], [7.905, 9.722, 8.776], [6.495, 1.18, 12.065], [9.821, 8.393, 6.759], [8.133, 7.766, 11.112], [2.235, 3.015, 12.85], [4.308, 3.884, 6.689], [1.89, 0.337, 12.166], [5.838, 3.17, 10.417], [9.495, 9.501, 9.106], [7.973, 9.884, 5.565], [5.726, 4.216, 5.966], [7.394, 2.097, 5.833], [3.8, 10.243, 7.794], [0.242, 1.66, 13.731], [7.485, 3.846, 7.882], [7.304, 5.821, 9.689], [7.238, 3.66, 6.269], [0.405, 1.994, 7.049], [0.484, 2.344, 11.013], [7.388, 3.484, 12.75], [1.698, 5.361, 8.036], [7.369, 4.885, 13.577], [2.68, 9.256, 8.417], [3.36, 3.884, 10.684], [1.841, 9.345, 11.507], [8.562, 1.63, 10.534], [7.784, 0.582, 7.895], [1.443, 4.853, 6.505], [3.001, 4.612, 5.995], [4.794, 3.173, 12.794], [8.394, 4.509, 5.491], [8.338, 4.94, 8.74], [3.43, 1.327, 7.689], [1.965, 6.646, 8.975], [0.536, 7.417, 9.032], [9.231, 8.514, 12.106], [4.382, 4.26, 8.293], [9.285, 4.115, 9.795], [0.031, 8.687, 8.161], [7.431, 8.528, 7.737], [2.267, 9.594, 9.953], [4.6, 6.679, 15.746], [10.324, 4.276, 20.471], [0.649, 3.451, 6.412], [0.347, 5.81, 5.702], [7.078, 9.998, 10.12], [4.195, 2.248, 6.602], [9.213, 5.822, 6.017], [9.158, 5.789, 7.644], [6.136, 2.763, 11.987], [9.852, 1.128, 6.169], [3.616, 3.973, 15.421], [1.118, 1.808, 12.44], [8.248, 0.815, 6.341], [3.086, 7.684, 8.356], [8.273, 8.459, 6.322], [10.147, 2.132, 8.444], [3.653, 6.839, 11.541], [4.406, 3.318, 9.618], [3.798, 1.894, 9.161], [7.712, 0.471, 11.271], [2.977, 8.255, 12.068], [6.956, 5.958, 12.469], [9.225, 1.02, 24.244], [5.302, 9.857, 24.944], [5.362, 4.246, 20.362], [4.028, 2.714, 26.142], [5.501, 6.178, 24.632], [6.976, 7.566, 20.431], [3.183, 5.462, 17.498], [3.999, 4.496, 21.974], [2.034, 3.988, 21.632], [4.227, 8.429, 20.377], [5.679, 4.529, 17.394], [2.921, 7.74, 25.888], [7.633, 2.474, 21.862], [1.133, 4.39, 24.449], [5.395, 2.644, 24.602], [7.855, 0.978, 25.78], [0.464, 6.386, 24.432], [5.718, 1.763, 18.318], [5.152, 9.51, 22.644], [6.155, 9.404, 20.742], [2.681, 4.393, 25.751], [3.482, 9.695, 26.337], [8.986, 3.774, 24.029], [7.278, 6.888, 23.607], [0.063, 2.588, 24.709], [0.869, 6.04, 21.087], [6.1, 8.126, 25.433], [6.95, 5.965, 26.129], [3.887, 4.297, 24.106], [6.416, 4.363, 24.225], [3.039, 6.185, 20.708], [8.815, 9.498, 25.742], [1.227, 8.335, 24.979], [8.483, 7.352, 21.952], [4.863, 0.635, 20.575], [3.719, 0.487, 22.216], [8.821, 0.701, 21.731], [8.076, 7.599, 25.303], [1.711, 3.209, 19.067], [9.224, 2.647, 26.261], [0.287, 5.352, 16.061], [1.55, 2.723, 26.314], [1.652, 6.149, 26.193], [1.205, 0.731, 24.773], [4.888, 6.171, 22.545], [8.977, 4.028, 22.05], [1.823, 6.725, 22.801], [4.827, 2.567, 22.302], [10.312, 9.828, 24.18], [3.955, 7.767, 24.23], [9.963, 5.713, 22.662], [3.414, 7.122, 18.928], [6.239, 0.034, 26.519], [1.368, 4.856, 17.737], [9.542, 7.934, 23.78], [7.386, 0.56, 20.235], [7.664, 3.211, 19.197], [3.513, 7.781, 22.202], [6.101, 2.232, 20.521], [10.357, 10.148, 22.278], [7.987, 4.291, 25.627], [5.238, 7.052, 11.004], [6.518, 0.916, 24.215], [10.1, 7.483, 20.809], [2.212, 1.476, 21.108], [6.749, 2.73, 26.11], [9.38, 6.023, 25.639], [3.905, 0.918, 24.266], [4.106, 6.006, 26.151], [6.592, 5.736, 19.566], [2.78, 1.114, 25.912], [10.445, 2.491, 22.402], [0.31, 8.71, 11.656], [2.682, 8.7, 17.786], [5.042, 0.11, 16.168], [1.018, 6.919, 14.142], [1.027, 2.662, 20.627], [2.193, 2.062, 15.046], [7.703, 0.416, 16.747], [0.306, 10.112, 18.361], [10.057, 6.572, 14.877], [2.359, 1.033, 17.208], [1.581, 10.009, 17.274], [8.795, 5.256, 14.274], [10.088, 3.434, 17.717], [6.14, 0.319, 17.429], [6.034, 9.462, 18.5], [0.941, 9.759, 15.717], [7.82, 5.409, 21.182], [5.256, 6.745, 18.601], [6.214, 4.79, 14.736], [10.189, 1.621, 20.166], [9.638, 7.689, 16.054], [7.779, 3.216, 16.34], [1.208, 6.298, 18.956], [8.128, 5.55, 18.004], [8.415, 3.829, 17.758], [2.51, 9.511, 22.378], [9.372, 0.221, 14.65], [4.85, 5.036, 15.97], [9.182, 7.762, 13.524], [7.832, 9.396, 22.046]]}, "structure_after_r2SCAN": {"cell_angstrom": [10.5, 10.5, 32.0], "elements": "O O O Si O O O Si Si Si O O O O Si O O O O O O O O O O Si Si O O O Si Si O Si O O Si O O O Si Si Si O Si O O Si O O O O O O O O Si O Si O O Si Si O Si O Si Si O Si O O O Hf O O Hf O O Hf O O O Hf O O Hf Hf Hf O O Hf Hf O O O Hf Hf O O O O O O O Hf O Hf Hf Hf O O O O O O O Hf O O Hf O O Hf O Hf O O O Hf Hf O Hf O O O O O O O O Hf Hf O O O O O Tc Na O O Tc O Tc O O Tc O O O O O O O O O O Tc O Na Tc O O", "tags": "100111011010110110000010100110101110001000001010011100100010110000110111221221111112122221112211212222122111121212221111221121111111212112222121111111111111111111111111111111", "positions_angstrom": [[8.601, 10.075, 12.238], [8.244, 7.063, 5.48], [1.873, 1.411, 7.3], [3.467, 3.983, 12.275], [3.608, 5.601, 12.594], [2.566, 6.351, 10.422], [1.326, 9.439, 7.569], [6.878, 6.728, 10.951], [9.783, 2.578, 9.955], [7.905, 9.722, 8.776], [6.501, 1.21, 12.061], [9.821, 8.393, 6.759], [8.135, 7.817, 11.017], [2.278, 3.031, 12.821], [4.308, 3.884, 6.689], [1.918, 0.378, 12.162], [5.858, 3.169, 10.375], [9.495, 9.501, 9.106], [7.973, 9.884, 5.565], [5.726, 4.216, 5.966], [7.394, 2.097, 5.833], [3.8, 10.243, 7.794], [0.222, 1.728, 13.667], [7.485, 3.846, 7.882], [7.295, 5.843, 9.643], [7.238, 3.66, 6.269], [0.405, 1.994, 7.049], [0.521, 2.383, 10.97], [7.431, 3.527, 12.656], [1.698, 5.361, 8.036], [7.433, 4.936, 13.467], [2.68, 9.256, 8.417], [3.392, 3.916, 10.669], [1.855, 9.387, 11.499], [8.576, 1.653, 10.529], [7.784, 0.582, 7.895], [1.443, 4.853, 6.505], [3.001, 4.612, 5.995], [4.83, 3.21, 12.762], [8.394, 4.509, 5.491], [8.338, 4.94, 8.74], [3.43, 1.327, 7.689], [1.965, 6.646, 8.975], [0.536, 7.417, 9.032], [9.228, 8.558, 12.02], [4.382, 4.26, 8.293], [9.287, 4.133, 9.798], [0.031, 8.687, 8.161], [7.431, 8.528, 7.737], [2.271, 9.625, 9.944], [4.534, 6.704, 15.399], [10.232, 4.324, 20.067], [0.649, 3.451, 6.412], [0.347, 5.81, 5.702], [7.059, 10.031, 10.103], [4.195, 2.248, 6.602], [9.213, 5.822, 6.017], [9.158, 5.789, 7.644], [6.163, 2.795, 11.945], [9.852, 1.128, 6.169], [3.757, 3.912, 15.211], [1.13, 1.859, 12.409], [8.248, 0.815, 6.341], [3.086, 7.684, 8.356], [8.273, 8.459, 6.322], [10.147, 2.132, 8.444], [3.66, 6.874, 11.519], [4.415, 3.316, 9.607], [3.798, 1.894, 9.161], [7.704, 0.504, 11.243], [2.994, 8.294, 12.044], [6.98, 6.012, 12.383], [9.156, 1.095, 23.823], [5.233, 9.932, 24.524], [5.3, 4.321, 19.954], [3.959, 2.789, 25.722], [5.432, 6.252, 24.211], [6.926, 7.671, 19.978], [3.248, 5.471, 17.171], [3.923, 4.57, 21.565], [1.959, 4.055, 21.231], [4.119, 8.516, 19.972], [5.745, 4.65, 17.206], [2.852, 7.815, 25.468], [7.557, 2.538, 21.444], [1.064, 4.465, 24.028], [5.326, 2.719, 24.181], [7.786, 1.052, 25.359], [0.395, 6.461, 24.011], [5.592, 1.926, 17.916], [5.081, 9.585, 22.217], [6.06, 9.48, 20.322], [2.612, 4.468, 25.331], [3.413, 9.77, 25.916], [8.914, 3.838, 23.61], [7.215, 6.953, 23.18], [-0.006, 2.663, 24.288], [0.786, 6.082, 20.659], [6.032, 8.201, 25.013], [6.881, 6.04, 25.709], [3.819, 4.372, 23.686], [6.347, 4.438, 23.804], [2.962, 6.252, 20.299], [8.746, 9.573, 25.322], [1.158, 8.41, 24.558], [8.413, 7.43, 21.522], [4.762, 0.715, 20.153], [3.649, 0.554, 21.816], [8.723, 0.758, 21.3], [8.007, 7.674, 24.883], [1.671, 3.238, 18.72], [9.155, 2.722, 25.841], [0.461, 5.34, 15.658], [1.481, 2.798, 25.893], [1.583, 6.224, 25.772], [1.136, 0.806, 24.353], [4.812, 6.247, 22.114], [8.876, 4.114, 21.639], [1.738, 6.79, 22.377], [4.751, 2.639, 21.89], [10.244, 9.902, 23.76], [3.886, 7.842, 23.81], [9.88, 5.784, 22.24], [3.352, 7.209, 18.55], [6.17, 0.109, 26.099], [1.431, 4.811, 17.356], [9.47, 8.014, 23.353], [7.271, 0.621, 19.804], [7.692, 3.197, 18.821], [3.414, 7.849, 21.804], [6.007, 2.312, 20.128], [10.268, 10.237, 21.852], [7.918, 4.366, 25.206], [5.231, 7.092, 10.951], [6.45, 0.991, 23.795], [10.035, 7.53, 20.37], [2.106, 1.524, 20.756], [6.68, 2.805, 25.689], [9.311, 6.098, 25.219], [3.836, 0.993, 23.845], [4.037, 6.08, 25.73], [6.513, 5.828, 19.133], [2.712, 1.188, 25.492], [10.372, 2.585, 21.976], [0.315, 8.764, 11.623], [2.482, 8.702, 17.385], [4.658, 0.437, 15.746], [1.051, 7.164, 13.95], [0.934, 2.699, 20.261], [2.713, 1.699, 14.82], [7.387, 0.489, 16.212], [0.02, 9.984, 18.02], [10.134, 6.649, 14.678], [2.103, 1.014, 17.043], [1.327, 9.993, 16.97], [8.854, 5.295, 14.152], [10.094, 3.478, 17.316], [5.852, 0.498, 16.956], [5.729, 9.644, 18.009], [0.764, 9.833, 15.374], [7.74, 5.487, 20.74], [5.196, 6.9, 18.208], [6.268, 4.873, 14.613], [10.107, 1.666, 19.743], [9.727, 7.636, 15.964], [7.758, 3.241, 16.021], [1.168, 6.264, 18.517], [8.149, 5.588, 17.651], [8.429, 3.872, 17.413], [2.434, 9.586, 21.984], [9.196, 0.458, 14.518], [4.851, 5.102, 15.784], [9.141, 7.769, 13.42], [7.742, 9.471, 21.628]]}, "run_times": ["melt and quench of 2 cells with the learned potential PET-MAD, 64 runs (174 atoms): 2,402 to 5,936 s each on 4 vCPUs (AMD EPYC, Intel Xeon).", "r²SCAN relaxation, 128 runs (174 atoms): 200 to 1,229 s each on 16 vCPUs (AMD EPYC, Intel Xeon).", "HSE06 single point, 3 runs (174 atoms): 1,116 to 1,695 s each on 16 vCPUs (Intel Xeon)."]}